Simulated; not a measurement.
{"formula": "Mg3Ni2Sn3", "space_group": "Cmcm", "property": "optical response and colour of a metal", "method": {"name": "r²SCAN", "program": "dft", "known_error": "In our tests on 21 metals, its reflectance near 633 nm missed the measured one by 4 percentage points in the median, but by 19 to 28 in copper, TiN and AuAl₂, and in an earlier test by 38 in VN."}, "notes": ["The spectrum is that of independent particles, without local fields or spin–orbit coupling. The free electrons' damping isn't calculated, but taken as 0.1 eV. The transitions between bands are smeared by 0.1 eV, and their lifetimes, which would smooth peaks and dips, are left out.", "A reflectance is a flat surface's at normal incidence, and the colour is that of its mirror reflection in daylight. They and ε are means over polarisations. The film is free-standing and has that mean ε, and the sunlight is AM1.5G. The sphere is far smaller than the wavelength, and a value for a range is a mean over photon energy. The dip is the lowest clear local minimum from 390 to 750 nm, and its place is only rough.", "The lowest plasmon is taken as the first energy at which ε₁ rises through zero with an ε₂ under 2, or under 5 if that zero is sharp. The strongest peak of energy loss can lie far higher. Over 8 eV ε₁ often grazes zero, so the plasmon can be many eV wide, and another zero could have counted. Its energy hasn't been tested against measurement.", "The remaining notes are on the crystal's structure and ground state.", "r²SCAN puts grey tin, the reference for Sn, about 0.1 eV per atom too far below white tin, the metal (against the real difference in Mehl et al., arXiv:2010.07168). So a metal's formation energy can be about 0.1 eV too high for each Sn atom, as our fit to measured intermetallics also finds, with a wide scatter. That changes its energy above the hull only where elemental Sn is a competing phase."], "structure": {"cell": {"a": 4.258, "b": 9.988, "c": 14.728}, "sites": [["Mg", "4c", 0, 0.1583, 0.25], ["Mg", "8f", 0, 0.4408, 0.1206], ["Ni", "8f", 0, 0.2807, 0.6119], ["Sn", "4c", 0, 0.8664, 0.25], ["Sn", "8f", 0, 0.1393, 0.0376]], "relaxed_in": "r²SCAN", "starting_structure": "a calculated one from the Alexandria database"}, "values": {"unscreened_plasma_energy_of_free_electrons_eV": 4.87, "least_unscreened_plasma_energy_over_polarisations_eV": 4.1, "polarisation_of_plasmon_and_onset": "along c", "lowest_plasmon_eV": 13.97, "interband_onset_eV": null, "reflectance_percent": {"450 nm": 57, "550 nm": 55, "633 nm": 54, "650 nm": 55}, "permittivity_at_633_nm": {"ε1": -0.8, "ε2": 19}, "dip_in_reflectance": {"wavelength_nm": 600, "reflectance_percent": 53}, "interband_ε2": {"0.5 eV": 62, "0.75 eV": 33, "1 eV": 29, "1.25 eV": 26, "1.5 eV": 20, "2 eV": 19, "3 eV": 17, "5 eV": 6.7}, "plasmonic_quality_−ε1/ε2_at_633_nm": 0.04, "colour_CIELAB": {"L*": 79, "a*": -1, "b*": -2, "C*": 2}, "sunlight_absorbed_by_an_opaque_piece_percent": 38, "daylight_through_a_10_nm_film_percent": 22, "width_of_hyperbolic_range_eV": 0.0, "absorption_of_a_small_sphere_in_water_um2_per_um3": {"400 to 700 nm": 14, "700 to 1350 nm": 5.4}, "mean_interband_ε2_from_800_to_2500_nm": 31}, "ground_state": {"method": "r²SCAN", "program": "dft", "energy_above_hull_meV_per_atom": 81, "magnetic_order": "none"}, "notes_on_the_results": {"notes": ["The free electrons' plasma energy is 4.87 eV (5.1 along a, 4.1 along b and 5.3 along c). The plasmon is given for light polarised along c, where the crystal conducts best. With the transitions between bands, the lowest plasmon lies at 13.97 eV, where that polarisation's ε₁ rises through zero and ε₂, with the free electrons' part, is 0.37.", "For light polarised along c, the ε₂ of the transitions between bands is already over 1 at 0.3 eV, the lowest energy that is looked at, so no onset is given. A clear window, in which it stays under 1 just above the plasmon, is looked for only where the plasmon lies under 5 eV.", "At 633 nm, by axis, ε is 0.79 + 14i along a, 4.8 + 25i along b and −8.0 + 18i along c. Depending on the polarisation, it reflects 46% along a, 55% along b and 62% along c, a contrast of 16 points.", "The absorption of a small sphere of it in water has no strong, clear peak between 0.5 and 5 eV, but rises to 74 μm² per μm³ by 5 eV. The sphere's plasmon needs ε₁ near −3.5 and a small ε₂.", "From 1.02 eV to 2.63 eV, ε₁ is negative for one polarisation and positive for another. But to count as hyperbolic it has to be larger in size than ε₂ in both, and no such range is 0.05 eV wide. Within that stretch it comes nearest at 1.68 eV, where ε is −4.4 + 15i along a, 8.5 + 23i along b and −11 + 20i along c."]}, "run_times": {"this_property": ["r²SCAN single point with independent-particle optics (16 atoms, 240 k-points, 120-point k-mesh for the optics, 222 bands, k·p interpolation between the k-points): 89 s on 16 vCPUs (AMD EPYC)."]}}